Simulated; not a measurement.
{"formula": "HfAl3", "space_group": "I4/mmm", "property": "electric field gradients and quadrupole couplings", "method": {"name": "r²SCAN", "program": "our DFT code", "known_error": "In our tests on 74 crystals, 83 quadrupole couplings of various elements lay typically 10% from the measured ones, and within 25% four times in five, though small ones can be far off."}, "notes": ["The gradients are for atoms at rest. Vzz is the tensor's principal value of largest size. A coupling is the size of eQVzz/h, for the isotope's tabulated quadrupole moment Q (Stone, IAEA, INDC(NDS)-0833, 2021). A site's number counts its element's sites in the structure's order.", "Spin–orbit coupling is left out, which can move the gradients at and beside Hf. In our tests it moved some heavy elements' by next to nothing, and Bi's in Bi₂Se₃ by over half."], "caution": "Some of these results are doubtful; see the notes after them.", "values": {"sites": {"Hf": {"Vzz_1e21_V_per_m2": -5.25, "asymmetry": 0.0, "isotope": "177Hf", "quadrupole_coupling_size_MHz": 428, "highest_NQR_line_MHz": 91.8}, "Al1": {"Vzz_1e21_V_per_m2": 2.54, "asymmetry": 0.03, "Vzz_axis": "at right angles to c", "isotope": "27Al", "quadrupole_coupling_size_MHz": 9.01, "highest_NQR_line_MHz": 2.7}, "Al2": {"Vzz_1e21_V_per_m2": -0.87, "asymmetry": 0.0, "Vzz_axis": "along c", "isotope": "27Al", "quadrupole_coupling_size_MHz": 3.1, "highest_NQR_line_MHz": 0.93}, "Al3": {"Vzz_1e21_V_per_m2": 3.25, "asymmetry": 0.0, "Vzz_axis": "along c", "isotope": "27Al", "quadrupole_coupling_size_MHz": 11.5, "highest_NQR_line_MHz": 3.46}}}, "structure": {"cell": {"a": 3.975, "c": 17.073}, "sites": [["Hf", "4e", 0, 0, 0.1193], ["Al", "4c", 0, 0.5, 0], ["Al", "4d", 0, 0.5, 0.25], ["Al", "4e", 0, 0, 0.375]], "relaxed_in": "r²SCAN", "starting_structure": "a calculated one from the Materials Project"}, "ground_state": {"method": "r²SCAN", "program": "our DFT code", "energy_above_hull_meV_per_atom": 0, "magnetic_order": "none"}, "notes_on_the_results": {"notes": ["By Löwdin's projections, Al1's p orbital along the axis of Vzz holds 0.63 electrons, and the two across it 0.78 each on average; Al2's p orbital along the axis of Vzz holds 0.79 electrons, and the two across it 0.71 each on average; Al3's p orbital along the axis of Vzz holds 0.57 electrons, and the two across it 0.76 each on average. These counts move charge from anions to cations, so they compare only between sites with like neighbours, and to about 0.03 electron. So small an imbalance says little about the gradient.", "At Hf, a coarser mesh of k-points may change the gradient by up to a quarter, or by 0.04 × 10²¹ V/m² where it is small.", "The remaining notes are on the crystal's structure and ground state.", "Only estimates put some other structures of this formula higher, so one may still be lower. They rest partly on a stored DFT result in ABINIT's r²SCAN, shifted by a fit to the scale of our DFT code's r²SCAN, and partly on a structure that a learned potential relaxed, and DFT didn't."]}, "run_times": {"this_property": ["Our DFT code, r²SCAN single point with electric field gradients (8 atoms, 3,087 k-points): 6 s on 16 vCPUs (AMD EPYC).", "Our DFT code, r²SCAN single point with electric field gradients (8 atoms, 1,600 k-points): 13 s on 4 vCPUs (AMD EPYC).", "Our DFT code, r²SCAN single point (8 atoms, 675 k-points): 10 s on 4 vCPUs (AMD EPYC).", "Together these used 3.1 vCPU-minutes."]}}